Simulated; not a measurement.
{"formula": "V2O3F3", "space_group": "C2", "property": "magnetic ground state among collinear orders", "method": {"name": "r²SCAN+U (U = 1 eV on V)", "program": "dft", "known_error": "On oxides and halides with a U in our tests, it told rightly whether a magnet has a net moment or is an antiferromagnet in 158 of 184, missed measured ordered moments by 0.3 μB on average, and gave an order to 10 of 11 that really have none. Its competing phases and elements may have used any of our builds. Put on one zero, their energies agreed within 0.13 meV per atom in nine of ten, but about one magnetic run in fifty ended in another state."}, "notes": ["The moments are spins alone, and a site's is that within a sphere whose radius is about 0.4 of its atom's shortest bond.", "A label such as V1 counts that element's sites, in the structure's order.", "A U can give moments to a compound with one d electron that really has none, as it does the metal SrVO₃, and VO₂, whose ions really pair."], "caution": "Some of these results are doubtful; see the notes after them.", "values": {"magnetic_order": "antiferromagnetic", "kind_of_order_is_decided_in_this_method": true, "net_moment_μB_per_formula_unit": 0.0, "site_moments_μB": {"V1": [0.05, -0.05], "V2": [0.78, -0.78], "O1": [0.11, -0.11], "O3": [0.03, -0.03], "O4": [0.07, -0.07]}, "list_of_orders": [{"order": "the ground state's order (spins opposed in none of the V2–V2 pairs at 3.51 Å, all at 3.73 Å and none at 6.47 Å)", "energy_meV_per_magnetic_atom": -2.3}, {"order": "spins opposed in none of the V2–V2 pairs at 3.51 Å, all at 3.73 Å and all at 6.47 Å", "energy_meV_per_magnetic_atom": -2.3}, {"order": "spins opposed in all of the V2–V2 pairs at 3.51 Å, all at 3.73 Å and none at 6.47 Å", "energy_meV_per_magnetic_atom": -1.5}, {"order": "spins opposed in none of the V2–V2 pairs at 3.51 Å, half at 3.73 Å and none at 6.47 Å", "energy_meV_per_magnetic_atom": -1.5}, {"order": "parallel spins", "energy_meV_per_magnetic_atom": 0}]}, "structure": {"cell": {"a": 8.618, "b": 5.217, "c": 8.924, "beta": 104.83}, "sites": [["V", "4c", 0.1012, 0, 0.3623], ["V", "4c", 0.1265, 0.5217, 0.8742], ["O", "2a", 0, 0.5977, 0], ["O", "2b", 0, 0.117, 0.5], ["O", "4c", 0.0387, 0.8278, 0.7479], ["O", "4c", 0.2455, 0.4661, 0.7454], ["F", "4c", 0.0512, 0.3209, 0.2541], ["F", "4c", 0.1974, 0.2093, 0.9899], ["F", "4c", 0.2013, 0.753, 0.4963]], "relaxed_in": "r²SCAN+U (U = 1 eV on V)", "starting_structure": "a calculated one from the Materials Project"}, "ground_state": {"method": "r²SCAN+U", "program": "dft", "energy_above_hull_meV_per_atom": 55}, "notes_on_the_results": {"notes": ["By their coarse meshes of k-points, the list's energies can be several meV off.", "Another structure of this formula, one from the Materials Project in space group P1, lies 44 meV per atom below the crystal.", "Spins are parallel out to 3.51 Å, and opposed in all of the V2–V2 pairs at 3.73 Å and in all at 5.04 Å. The spins form alternating (101) layers, 2.7 Å apart. The pairs that O or F bridges at over 140° are V–O–V at 3.51 Å (155°), all parallel; and V–F–V at 3.73 Å (147°), all opposed.", "This is the lowest state found from 11 collinear starts. The list's distances and energies, per magnetic atom, are from rougher runs with fewer k-points, on the structure relaxed from parallel spins. With the full k-points, and relaxed only where that promised a gain, this state lies 2.3 meV per magnetic atom below parallel spins. Relaxing this order promised next to no gain, so its structure is the one to which the parallel start relaxed. The list leaves out further states, from −1.3 up. The atoms that count as magnetic here are half of the V.", "The electrons with a U may settle in several states, and this is the lowest that a search found in this cell."]}}